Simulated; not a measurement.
{"formula": "GaCrV3Se8", "space_group": "R3m", "property": "phonon spectrum", "method": {"name": "harmonic phonons by finite displacements in r²SCAN", "program": "The DFT code for the forces and phonopy 4.13 for the interpolation, with our own scripts for the force constants and sums", "known_error": "In our tests of r²SCAN on magnetic insulators, mostly with a U, the highest optical frequency at Γ, without any longitudinal shift, was typically 1% from the measured one and at worst 35% (17 crystals), and the entropy, which lacks the spins' part, up to 22% too low (4)."}, "notes": ["The force constants are from frozen waves at 4 distinct wavevectors, on a superlattice that is at least 14 Å across.", "The sums over the modes are given whether or not the crystal survives to each temperature, and leave out anharmonicity, thermal expansion and the spins' part.", "An instability between the calculated wavevectors could be missed, as could a weak one to a uniform strain.", "The Debye temperature is that of a Debye spectrum with the same mean frequency, and can lie far from the usual one, which rests on the sound waves.", "The dispersion's lines are in the reciprocal axes of the conventional cell, and run from Γ up to the wave that doubles the primitive cell. A point with * is interpolated, which is least sure for the lowest branches, and can make a real mode imaginary. Without the LO–TO splitting, its longitudinal modes may be too low at ζ = 0, and any interpolated point is less sure.", "Wavevectors q are in the reciprocal axes of the conventional cell.", "The remaining notes are on the crystal's structure and ground state.", "r²SCAN can choose the wrong magnetic order, or give one to a crystal that really has none."], "caution": "Some of these results are doubtful; see the notes after them.", "structure": {"cell": {"a": 7.292, "c": 18.063}, "sites": [["Ga", "3a", 0, 0, 0], ["Cr", "3a", 0, 0, 0.3761], ["V", "9b", 0.1896, 0.8104, 0.2012], ["Se", "3a", 0, 0, 0.1347], ["Se", "3a", 0, 0, 0.6253], ["Se", "9b", 0.1641, 0.8359, 0.4531], ["Se", "9b", 0.178, 0.822, 0.9501]], "relaxed_in": "r²SCAN", "starting_structure": "a calculated one from the Alexandria database"}, "values": {"has_imaginary_modes": false, "highest_frequency_cm-1": 334, "optical_frequencies_at_gamma_cm-1": [89, 89, 94, 99, 99, 105, 120, 120, 132, 136, 137, 137, 142, 142, 152, 152, 171, 171, 178, 199, 210, 210, 212, 223, 226, 226, 231, 231, 238, 240, 240, 243, 298, 301, 301, 332], "frequencies_at_zone_boundary_cm-1": {"q = (0, 0, 3/2)": [47, 47, 74, 74, 87, 97, 97, 103, 114, 114, 119, 125, 142, 142, 142, 151, 151, 157, 157, 164, 164, 167, 196, 198, 210, 210, 212, 228, 228, 234, 234, 239, 239, 253, 259, 292, 292, 294, 334], "q = (1/2, 0, 1/2)": [52, 54, 72, 77, 85, 99, 101, 110, 116, 120, 121, 126, 131, 136, 143, 149, 152, 155, 158, 159, 163, 170, 196, 201, 208, 215, 215, 228, 228, 234, 237, 239, 241, 244, 251, 290, 294, 300, 324], "q = (0, 1/2, 1)": [69, 69, 73, 76, 93, 95, 104, 107, 116, 120, 121, 124, 126, 136, 143, 147, 150, 156, 158, 162, 165, 171, 193, 203, 207, 209, 218, 228, 230, 231, 238, 240, 242, 245, 255, 291, 293, 295, 324]}, "dispersion_cm-1": {"(ζ, 0, 0)": {"ζ = 0": [0, 0, 0, 89, 89, 94, 99, 99, 105, 121, 121, 132, 136, 137, 137, 142, 142, 152, 152, 171, 171, 178, 199, 210, 210, 212, 223, 226, 226, 231, 231, 238, 240, 240, 243, 298, 301, 301, 332], "ζ = 3/4*": [49, 61, 78, 82, 89, 91, 95, 95, 114, 115, 122, 128, 136, 142, 144, 149, 150, 155, 160, 160, 164, 170, 195, 202, 208, 211, 214, 228, 229, 234, 234, 239, 241, 248, 253, 291, 294, 296, 329], "ζ = 3/2": [69, 69, 73, 76, 93, 95, 104, 107, 116, 120, 121, 124, 126, 136, 143, 147, 150, 156, 158, 162, 165, 171, 193, 203, 207, 209, 218, 228, 230, 231, 238, 240, 242, 245, 255, 291, 293, 295, 324]}, "(ζ, ζ, 0)": {"ζ = 0": [0, 0, 0, 89, 89, 94, 99, 99, 105, 121, 121, 132, 136, 137, 137, 142, 142, 152, 152, 171, 171, 178, 199, 210, 210, 212, 223, 226, 226, 231, 231, 238, 240, 240, 243, 298, 301, 301, 332], "ζ = 1/3*": [62, 71, 77, 83, 87, 90, 103, 108, 111, 114, 124, 127, 131, 142, 144, 145, 149, 156, 160, 160, 164, 169, 195, 200, 208, 211, 218, 229, 230, 233, 237, 240, 242, 244, 253, 291, 294, 296, 323], "ζ = 1/2": [69, 69, 73, 76, 93, 95, 104, 107, 116, 120, 121, 124, 126, 136, 143, 147, 150, 156, 158, 162, 165, 171, 193, 203, 207, 209, 218, 228, 230, 231, 238, 240, 242, 245, 255, 291, 293, 295, 324]}, "(0, 0, ζ)": {"ζ = 0": [0, 0, 0, 89, 89, 94, 99, 99, 105, 121, 121, 132, 136, 137, 137, 142, 142, 152, 152, 171, 171, 178, 199, 210, 210, 212, 223, 226, 226, 231, 231, 238, 240, 240, 243, 298, 301, 301, 332], "ζ = 3/4*": [29, 29, 63, 86, 86, 91, 96, 96, 115, 116, 116, 131, 139, 140, 140, 145, 145, 155, 155, 168, 168, 173, 196, 210, 210, 210, 212, 227, 227, 232, 232, 239, 239, 247, 251, 296, 297, 297, 333], "ζ = 3/2": [47, 47, 74, 74, 87, 97, 97, 103, 114, 114, 119, 125, 142, 142, 142, 151, 151, 157, 157, 164, 164, 167, 196, 198, 210, 210, 212, 228, 228, 234, 234, 239, 239, 253, 259, 292, 292, 294, 334]}}, "density_of_states": {"bin_width_cm-1": 20, "percent_of_modes": [0, 1, 3, 5, 9, 8, 10, 14, 7, 3, 10, 12, 8, 0, 7, 0, 3]}, "mean_frequency_cm-1": 174, "mean_frequency_by_element_cm-1": {"Ga": 174, "Cr": 212, "V": 214, "Se": 155}, "debye_temperature_of_the_mean_frequency_K": 334, "widest_gap_cm-1": 30, "branch_groups": [{"branches": 22, "range_cm-1": [0, 178], "kinetic_energy_percent": {"Se": 79, "V": 11}}, {"branches": 13, "range_cm-1": [193, 259], "kinetic_energy_percent": {"Se": 43, "V": 31, "Cr": 15, "Ga": 11}}, {"branches": 3, "range_cm-1": [289, 301], "kinetic_energy_percent": {"V": 61, "Se": 25, "Cr": 14}}, {"branches": 1, "range_cm-1": [323, 334], "kinetic_energy_percent": {"V": 69, "Se": 30}}], "zero_point_energy_meV_per_atom": 32.4, "vibrational_free_energy_meV_per_atom": {"50 K": 32, "100 K": 29, "200 K": 11, "298 K": -18, "600 K": -149, "1000 K": -382}, "vibrational_entropy_J_per_K_mol_atoms": {"50 K": 3.0, "100 K": 10.5, "200 K": 23.5, "298 K": 32.5, "600 K": 49.3, "1000 K": 62.0}, "isochoric_heat_capacity_J_per_K_mol_atoms": {"50 K": 6.5, "100 K": 15.3, "200 K": 21.6, "298 K": 23.3, "600 K": 24.5, "1000 K": 24.8}, "isochoric_specific_heat_at_298_K_J_per_g_K": 0.335, "mean_on_site_force_constant_N_per_m": {"Ga": 143, "Cr": 152, "V": 155, "Se": 129}, "rms_displacement_along_one_axis_at_298_K_Å": {"Ga": 0.086, "Cr": 0.086, "V": 0.089, "Se": 0.087}, "rms_displacement_along_one_axis_at_0_K_Å": {"Ga": 0.042, "Cr": 0.043, "V": 0.044, "Se": 0.041}, "rms_displacement_by_axis_at_298_K_Å": {"Ga": {"c": 0.087, "perpendicular to c": 0.086}, "Cr": {"c": 0.082, "perpendicular to c": 0.088}, "V": {"c": 0.097, "perpendicular to c": 0.084}, "Se": {"c": 0.087, "perpendicular to c": 0.087}}}, "ground_state": {"method": "r²SCAN", "program": "dft", "energy_above_hull_meV_per_atom": 0, "magnetic_order": "ferromagnetic"}, "notes_on_the_results": {"notes": ["With so small a gap the electrons are smeared by 0.15 eV, as a metal's are, which can put some of them across it.", "The band gap in r²SCAN is too small for Born charges, so the LO–TO splitting is left out near Γ, and the top of each band of modes may be too low. So may the highest frequency, and any gap between the bands may be too wide or not be real.", "The zone's boundary is listed only where a wave doubles the cell. The softest mode there has 70% of its kinetic energy on Se and 25% on V, and moves the atoms mostly perpendicular to c.", "The forces are those of its calculated ferromagnetic order at 0 K.", "The remaining notes are on the crystal's structure and ground state.", "Calculated moments can open a gap as narrow as this crystal's in one that is really a metal, as r²SCAN's do in TaSe₂, though a real gap may also be wider."]}, "run_times": {"this_property": ["r²SCAN single point, 77 runs (spin-polarised): from 32 s (13 atoms, 200 k-points) to 4.5 min (26 atoms, 100 k-points) on 16 vCPUs, summing to 2.8 h.", "phonopy, phonon spectrum and thermal properties from given force constants (13 atoms): 2 s on 4 vCPUs (AMD EPYC).", "phonopy, phonon density of states from given force constants (13 atoms): 1 s on 4 vCPUs (AMD EPYC).", "phonopy, phonon dispersion from given force constants (13 atoms): 1 s on 4 vCPUs (AMD EPYC).", "Together these used 45 vCPU-hours."]}}